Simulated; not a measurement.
{"formula": "Er3Ir3Ga8", "space_group": "Immm", "property": "relaxed structure and formation energy", "method": {"name": "r²SCAN", "program": "our DFT code", "known_error": "On compounds of trivalent lanthanides with 4f in the core in our tests, it missed measured volumes by 1.5% and five formation enthalpies by 0.1 eV per atom on average. Its competing phases and elements may have used any of our builds. Put on one zero, their energies agreed within 0.13 meV per atom in nine of ten, but about one magnetic run in fifty ended in another state."}, "notes": ["A learned potential took the relaxation's first steps, and DFT finished it. No distortion of lower symmetry was looked for, except any that an order of spins or orbitals brings, so the crystal may be unstable against one.", "The values with spin–orbit coupling rest on a further run, with no atom moved. All the others leave it out. The coupling's change in the states at the Fermi level is from a coarse mesh of k-points, which in our tests left it up to 0.06 per eV per atom off.", "The hull is built from a list of measured and predicted phases of these elements, in the same method. Most of those were relaxed by a learned potential and then loosely by DFT, which in a few left the potential's cell as it was.", "The states at the Fermi level are averaged over about 0.1 eV.", "A label such as Er1 counts that element's sites, in the structure's order.", "Our list of phases has no other structure of this formula, so none was compared.", "Er is calculated as trivalent, with its 4f electrons held in the core, so their moment and levels are left out. Its PAW file is pslibrary's, regenerated with an added f projector that was set by agreement with VASP.", "Holding 4f in the core leaves false steps in formation energy from one lanthanide to the next. The energy above the hull mostly cancels these steps. A frozen 4f shell overstates the lanthanides' contraction.", "Its values with spin–orbit coupling are our DFT code's without it, plus the changes that VASP finds in r²SCAN, since our DFT code can't add it with our PAW files that hold 4f electrons in the core."], "values": {"formation_energy_eV_per_atom": -0.742, "energy_above_hull_meV_per_atom": 62, "band_gap_eV": 0.0, "states_at_fermi_level_per_eV_per_atom": 0.42, "unenhanced_sommerfeld_coefficient_mJ_per_K2_per_mol_of_atoms": 1.0, "density_g_per_cm3": 11.01, "volume_Å3_per_atom": 17.62, "magnetic_order_without_4f_moments": "none", "formation_energy_with_spin_orbit_eV_per_atom": -0.739, "band_gap_with_spin_orbit_eV": 0.0, "states_at_fermi_level_with_spin_orbit_per_eV_per_atom": 0.42, "dimensions_of_bonding": 3, "is_polar": false, "nearest_neighbours_Å": {"Ga–Ga": 2.51, "Ir–Ga": 2.54, "Er–Ir": 2.92, "Er–Ga": 3.0}, "neighbours": {"Er1": "12 Ga (4 at 3.15 and 8 at 3.20 Å) and 4 Ir at 3.40 Å", "Er2": "4 Ir (2 at 2.92 and 2 at 2.99 Å) and 8 Ga (4 at 3.00 and 4 at 3.13 Å)", "Ir1": "4 Ga at 2.59 Å, 4 Er at 2.92 Å and 4 Ir at 3.00 Å [distorted cuboctahedron]", "Ir2": "6 Ga (2 at 2.54 and 4 at 2.57 Å), 4 Er (2 at 2.99 and 2 at 3.40 Å) and 2 Ir at 3.00 Å", "Ga1": "3 Ir (2 at 2.57 and 1 at 2.59 Å), 3 Ga (2 at 2.63 and 1 at 2.65 Å) and 3 Er (2 at 3.00 and 1 at 3.15 Å) [1 more Ga at 3.03 Å]", "Ga2": "4 Ga (1 at 2.51, 2 at 2.63 and 1 at 2.65 Å), 1 Ir at 2.54 Å and 4 Er (2 at 3.13 and 2 at 3.20 Å)"}, "lowest_mixture_of_other_formulas": [{"formula": "Er2Ir3Ga9", "space_group": "Cmcm", "share_of_atoms": 0.625, "formation_energy_eV_per_atom": -0.731, "structure_is_from": "the Materials Project"}, {"formula": "Er6Ir5Ga7", "space_group": "P6_3/mcm", "share_of_atoms": 0.232, "formation_energy_eV_per_atom": -0.966, "structure_is_by_analogy": true}, {"formula": "Er3IrGa5", "space_group": "P-62m", "share_of_atoms": 0.143, "formation_energy_eV_per_atom": -0.853, "structure_is_by_analogy": true}], "energy_above_that_mixture_meV_per_atom": 62}, "structure": {"cell": {"a": 4.147, "b": 9.72, "c": 12.242}, "sites": [["Er", "2a", 0, 0, 0], ["Er", "4i", 0, 0, 0.3321], ["Ir", "2d", 0.5, 0, 0.5], ["Ir", "4h", 0, 0.2226, 0.5], ["Ga", "8l", 0, 0.2843, 0.1236], ["Ga", "8l", 0, 0.3709, 0.3292]], "relaxed_in": "r²SCAN", "before_relaxation": {"source": "a calculated one from the Materials Project", "space_group": "Immm", "cell": {"a": 4.189, "b": 9.925, "c": 12.24}, "sites": [["Er", "2a", 0, 0, 0], ["Er", "4i", 0, 0, 0.3287], ["Ir", "2d", 0.5, 0, 0.5], ["Ir", "4h", 0, 0.2148, 0.5], ["Ga", "8l", 0, 0.2865, 0.1258], ["Ga", "8l", 0, 0.3721, 0.3341]]}}, "notes_on_the_results": {"notes": ["The formation energy is relative to hcp Er (taken without spin, though weak 5d moments would lower that metal by about 20 meV per atom in r²SCAN with 4f frozen), fcc Ir and α-Ga.", "The relaxed crystal is itself among the listed phases, one from the Materials Project, and the Materials Project or the COD lists a sample in its space group.", "No lower state came from starting with parallel or opposed spins."]}, "run_times": {"relaxation_and_ground_state": ["The learned potential PET-OMat, first guess at the structure, which DFT may not use (14 atoms): 9 s on 4 vCPUs (AMD EPYC).", "Our DFT code, r²SCAN single point, 8 runs (14 atoms): from 12 s (135 k-points, light settings) to 28 s (135 k-points, spin-polarised, light settings) on 4 vCPUs (AMD EPYC), summing to 2.7 min.", "Our DFT code, r²SCAN single point, 5 runs: from 15 s (14 atoms, 375 k-points) to 35 s (28 atoms, 72 k-points, spin-polarised, light settings) on 16 vCPUs (AMD EPYC), summing to 2.1 min.", "Our DFT code, r²SCAN relaxation (14 atoms, 160 k-points, 6 steps): 17 s on 16 vCPUs (AMD EPYC).", "Our DFT code, r²SCAN single point with band energies (14 atoms, 192 k-points, bands at 166 k-points): 20 s on 16 vCPUs (AMD EPYC)."]}}